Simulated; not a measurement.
{"formula": "NiGa2O4", "space_group": "Imma", "property": "phonon spectrum", "method": {"name": "harmonic phonons by finite displacements in r²SCAN+U", "program": "Our DFT code for the forces and phonopy 4.13 for the interpolation, with our own scripts for the force constants and sums", "known_error": "In our tests of r²SCAN, 11 of 136 crystals with a measured structure had an imaginary mode, and in 7 crystals whose lowest mode was at 20i to 73i cm⁻¹, VASP's lay within 9 cm⁻¹ of it."}, "notes": ["The force constants are from frozen waves at 5 distinct wavevectors, on a superlattice that is at least 11 Å across.", "The LO–TO splitting is from Born charges and ε∞ found by perturbation theory in our DFT code with PBEsol+U, on the crystal as relaxed in PBEsol+U, with a U of 6.2 eV on Ni, so the longitudinal modes and the highest frequency are less sure than the rest.", "The zone's boundary is listed only where a wave doubles the cell.", "The dispersion's lines are in the reciprocal axes of the conventional cell, and run from Γ up to the wave that doubles the primitive cell. A point with * is interpolated, which is least sure for the lowest branches, and can make a real mode imaginary. At ζ = 0 the longitudinal modes have their shift for that direction.", "A negative frequency is an imaginary one.", "Wavevectors q are in the reciprocal axes of the conventional cell.", "The remaining notes are on the crystal's structure and ground state.", "In our tests on oxides of divalent Mn or Ni, the gap in r²SCAN with a U was mostly too narrow, by up to 1.8 eV.", "r²SCAN+U can choose the wrong magnetic order, or give one to a crystal that really has none.", "With a U, an order of the d orbitals can distort a crystal far more than it really does."], "caution": "Some of these results are doubtful; see the notes after them.", "values": {"has_imaginary_modes": true, "most_imaginary_frequency_cm-1": -106, "most_imaginary_at": "q = (0, 0, 1)", "highest_frequency_cm-1": 709, "optical_frequencies_at_gamma_cm-1": [127, 129, 142, 177, 178, 184, 185, 201, 201, 217, 218, 316, 326, 327, 328, 334, 344, 346, 351, 365, 389, 396, 404, 406, 426, 428, 462, 465, 484, 494, 536, 537, 541, 557, 569, 605, 608, 693, 709], "frequencies_at_zone_boundary_cm-1": {"q = (0, 0, 1)": [-106, 114, 114, 134, 174, 175, 182, 186, 187, 190, 215, 228, 240, 250, 257, 270, 274, 312, 324, 329, 330, 378, 382, 388, 414, 418, 472, 476, 479, 484, 504, 506, 532, 547, 550, 554, 555, 580, 631, 643, 686, 694], "q = (1/2, 0, 1/2)": [61, 91, 126, 128, 134, 162, 174, 176, 203, 207, 210, 217, 238, 241, 260, 274, 297, 299, 336, 355, 360, 361, 377, 384, 417, 419, 445, 449, 467, 484, 494, 495, 509, 514, 548, 560, 576, 592, 634, 647, 693, 700], "q = (0, 1/2, 1/2)": [72, 84, 125, 127, 131, 171, 178, 178, 198, 208, 212, 218, 239, 246, 263, 299, 303, 304, 330, 363, 371, 372, 386, 394, 397, 409, 425, 440, 450, 502, 503, 520, 524, 530, 557, 564, 575, 588, 623, 642, 687, 694], "q = (1/2, 1/2, 0)": [97, 97, 127, 127, 178, 178, 186, 186, 192, 192, 222, 222, 243, 243, 266, 266, 322, 322, 332, 332, 343, 343, 392, 392, 404, 404, 462, 462, 497, 497, 515, 515, 538, 538, 547, 547, 577, 577, 631, 631, 682, 682]}, "dispersion_cm-1": {"(ζ, 0, 0)": {"ζ = 0": [0, 0, 0, 127, 129, 142, 177, 178, 184, 185, 201, 201, 217, 218, 316, 326, 327, 328, 336, 344, 346, 351, 365, 396, 404, 406, 418, 428, 462, 465, 484, 494, 514, 536, 537, 541, 569, 605, 608, 652, 693, 709], "ζ = 1/2*": [-19, 111, 125, 138, 139, 166, 166, 171, 190, 199, 205, 212, 235, 240, 255, 290, 307, 312, 347, 349, 358, 359, 368, 374, 414, 419, 452, 456, 472, 479, 498, 499, 506, 517, 550, 554, 580, 591, 624, 651, 691, 701], "ζ = 1": [-106, 114, 114, 134, 174, 175, 182, 186, 187, 190, 215, 228, 240, 250, 257, 270, 274, 312, 324, 329, 330, 378, 382, 388, 414, 418, 472, 476, 479, 484, 504, 506, 532, 547, 550, 554, 555, 580, 631, 643, 686, 694]}, "(0, ζ, 0)": {"ζ = 0": [0, 0, 0, 127, 129, 142, 177, 179, 184, 185, 201, 201, 217, 218, 316, 326, 327, 328, 334, 346, 350, 365, 389, 396, 404, 406, 415, 426, 435, 462, 465, 484, 536, 537, 541, 557, 569, 605, 608, 650, 693, 709], "ζ = 1/2*": [78, 83, 127, 134, 136, 171, 172, 174, 186, 194, 205, 214, 234, 259, 278, 292, 306, 327, 340, 352, 357, 368, 381, 388, 403, 407, 434, 436, 459, 494, 499, 526, 527, 539, 555, 561, 590, 590, 598, 661, 674, 695], "ζ = 1": [-106, 114, 114, 134, 174, 175, 182, 186, 187, 190, 215, 228, 240, 250, 257, 270, 274, 312, 324, 329, 330, 378, 382, 388, 414, 418, 472, 476, 479, 484, 504, 506, 532, 547, 550, 554, 555, 580, 631, 643, 686, 694]}, "(0, 0, ζ)": {"ζ = 0": [0, 0, 0, 127, 129, 142, 178, 178, 184, 185, 201, 201, 217, 218, 316, 326, 327, 334, 338, 344, 346, 351, 365, 389, 403, 406, 426, 428, 462, 465, 484, 494, 515, 536, 537, 553, 557, 605, 608, 653, 693, 709], "ζ = 1/2*": [11, 82, 115, 125, 129, 149, 162, 194, 194, 194, 202, 209, 209, 242, 278, 312, 314, 319, 325, 333, 348, 373, 375, 398, 409, 417, 422, 438, 467, 487, 502, 504, 527, 527, 547, 549, 555, 597, 621, 648, 689, 703], "ζ = 1": [-106, 114, 114, 134, 174, 175, 182, 186, 187, 190, 215, 228, 240, 250, 257, 270, 274, 312, 324, 329, 330, 378, 382, 388, 414, 418, 472, 476, 479, 484, 504, 506, 532, 547, 550, 554, 555, 580, 631, 643, 686, 694]}}, "density_of_states": {"bin_width_cm-1": 40, "percent_of_modes": [0, 2, 3, 7, 12, 6, 6, 6, 8, 8, 5, 5, 8, 8, 5, 3, 3, 4], "percent_imaginary": 0.2}, "mean_frequency_cm-1": null, "zero_point_energy_meV_per_atom": null, "vibrational_entropy_J_per_K_mol_atoms": null, "isochoric_heat_capacity_J_per_K_mol_atoms": null}, "structure": {"cell": {"a": 5.865, "b": 6.04, "c": 8.178}, "sites": [["Ni", "4e", 0, 0.25, 0.6334], ["Ga", "4a", 0, 0, 0], ["Ga", "4c", 0.25, 0.25, 0.25], ["O", "8h", 0, 0.0306, 0.2413], ["O", "8i", 0.2259, 0.25, 0.0069]], "relaxed_in": "r²SCAN+U (U = 2.4 eV on Ni)", "starting_structure": "a calculated one from the Materials Project"}, "ground_state": {"method": "r²SCAN+U", "program": "our DFT code", "energy_above_hull_meV_per_atom": 97, "magnetic_order": "antiferromagnetic"}, "notes_on_the_results": {"notes": ["There are imaginary modes at 1 of the 5 wavevectors that were calculated. The lowest calculated mode is 106i cm⁻¹ at the zone-boundary point q = (0, 0, 1). It has 51% of its kinetic energy on O and 43% on Ga. O moves furthest. So the crystal would distort at 0 K, unless zero-point motion prevents it. Heat can make such a structure stable, which harmonic phonons can't show.", "The optical frequencies at Γ are without the shift of the longitudinal modes, which takes none above the highest.", "The sums over the modes don't count as values, since they need every mode to be real. With every imaginary mode, which is 0.2% of all, taken as a real one of the same size, the sums over the zone give a mean frequency of 366 cm⁻¹, a zero-point energy of 68.0 meV per atom, and at 298 K an entropy of 17.7 and a heat capacity of 18.9 J/(K·mol of atoms). The lowest gap in the spectrum runs from 661 to 673 cm⁻¹.", "The forces are those of its calculated antiferromagnetic order at 0 K.", "Its d or f orbitals are ordered, and how its modes split depends on which of their states the search found.", "The remaining notes are on the crystal's structure and ground state.", "The crystal's relaxation began in space group I4_1/amd with 14 atoms in the primitive cell, and didn't keep that symmetry.", "The crystal lies 97 meV per atom above another structure of this formula, one from OQMD in space group P4_122."]}, "run_times": {"this_property": ["Our DFT code, r²SCAN+U single point, 65 runs (spin-polarised): from 32 s (28 atoms, 64 k-points) to 7.7 min (56 atoms, 32 k-points) on 16 vCPUs (Intel Xeon), summing to 3.6 h.", "Our DFT code, PBEsol+U single point, 2 runs (28 atoms, 36 k-points, spin-polarised): 29 to 38 s each on 4 vCPUs (Intel Xeon).", "Our DFT code, PBEsol+U single point (28 atoms, 144 k-points, spin-polarised): 17 s on 16 vCPUs (Intel Xeon).", "Our DFT code, PBEsol+U search for the lowest filling of the orbitals (28 atoms, 8 k-points, spin-polarised, light settings): 77 s on 4 vCPUs (Intel Xeon).", "Our DFT code, PBEsol+U relaxation (28 atoms, 36 k-points, spin-polarised, 6 steps): 19 s on 16 vCPUs (Intel Xeon).", "Our DFT code, PBEsol+U single point with band energies, 3 runs (28 atoms, 144 k-points, spin-polarised): from 18 s (bands at 7 k-points) to 27 s (bands at 15 k-points) on 16 vCPUs (Intel Xeon), summing to 68 s.", "Our DFT code, PBEsol+U DFPT permittivity and Born charges with their ground state (28 atoms, 72 k-points, 288-point k-mesh for the field's response in a reduced basis, spin-polarised): 16 min on 16 vCPUs (Intel Xeon).", "phonopy, phonon spectrum and thermal properties from given force constants (14 atoms): 5 s on 4 vCPUs (AMD EPYC).", "phonopy, phonon density of states from given force constants (14 atoms): 3 s on 4 vCPUs (AMD EPYC).", "phonopy, phonon dispersion from given force constants (14 atoms): 2 s on 4 vCPUs (AMD EPYC).", "Together these used 63 vCPU-hours."]}}